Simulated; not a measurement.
{"material": "amorphous Hf₀.₉Mg₀.₁O₁.₆₃N₀.₁₈ on 4H-SiC", "family": "amorphous insulators on GaN and silicon carbide", "design": {"channel": "4H-SiC", "host": "Hf", "guest": "Mg", "share": 0.1, "nitrogen": 0.1}, "what": "one cell of amorphous Hf₀.₉Mg₀.₁O₁.₆₃N₀.₁₈", "formula": "Hf33Mg4N6O61", "method": "Quenched from the melt with the learned potential PET-MAD, which also gave the vibrations, and relaxed with its cell in r²SCAN (our DFT code). The gap with vibrations is from one snapshot, so its difference from the gap at rest is noisy. A gap is at Γ. It passes over one filled level for every 20 anions, and up to as many empty ones that are spread over fewer than ten atoms. The optical permittivity is from r²SCAN in VASP.", "check_against_measurements": {"summary": "Barriers for holes were compared with 18 photoemission values from three groups, mostly of simple oxides on GaN. A change of insulator within one group's values was 0.63 eV off, against 1.03 eV for predicting no change, but among the metal oxides alone it was hardly better than predicting no change. Barriers for electrons failed the same check (1.6 eV off, no better than no change), and oxynitrides, the interface's own dipole and the other properties are unchecked.", "properties": {"barrier for holes": {"bar": "missed, with an error in a change of 0.63 eV, where 0.5 was allowed and predicting no change gives 1.03", "least_change_taken_as_resolved": "0.65 eV"}}, "failed": {"barrier for electrons": "an error in a change of 1.63 eV, against a bar of 0.50 and 1.60 for predicting no change"}}, "known_limit": "Against 12 measured cases on GaN and SiC, ten of this method's conduction edges were within about 0.8 eV, as often high as low. MgO's was about 3 eV too low, and that of an oxide of Al and Ti 1.5 eV too high. So a change in the barrier for electrons between insulators was no better than predicting none.", "caveats": ["By our own rule, a cell is partly crystallised if its cations' strongest Bragg peak is over half a perfect crystal's. Glassy ones have 0.15 to 0.4 of it, and some lie between.", "The hybrid's gaps of these glasses can miss those of real films by about 2 eV either way. Silica's is 9.9 eV against a measured 8.9 (Afanas'ev and Stesmans, 2000), and MgO's barriers on GaN are 2.3 eV for holes and 0.1 for electrons, against a measured 1.2 and 2.8 (Supardan and colleagues, 2019)."], "quench_ps": 14.4, "partly_crystallised": false, "density_g_cm3": 8.879, "optical_permittivity_zz": 4.253, "gap_ev": {"r2scan": 3.874, "hse06": 4.783, "dielectric_dependent_pbe0": 5.41, "dielectric_dependent_pbe0_with_vibrations": 5.335}, "cations": {"Hf": {"anions_around": 6.515, "median_bond_angstrom": 2.113}, "Mg": {"anions_around": 5.0, "median_bond_angstrom": 2.06}}, "largest_force_left_ev_angstrom": 0.03, "structure_from_learned_potential": {"lattice_angstrom": [[10.965, 0.0, 0.0], [0.0, 10.965, 0.0], [0.0, 0.0, 10.965]], "sites_fractional": [["O", 0.5151, 0.2145, 0.7666], ["Hf", 0.7778, 0.4131, 0.5975], ["Hf", 0.4432, 0.285, 0.5417], ["Hf", 0.3097, 0.7744, 0.8928], ["O", 0.451, 0.7036, 0.9971], ["O", 0.9318, 0.8853, 0.4176], ["O", 0.7863, 0.506, 0.121], ["Hf", 0.692, 0.244, 0.3746], ["Hf", 0.9693, 0.128, 0.5751], ["Hf", 0.1811, 0.5565, 0.173], ["O", 0.9864, 0.3145, 0.2273], ["O", 0.9271, 0.7566, 0.7894], ["Hf", 0.1399, 0.0268, 0.8048], ["Hf", 0.539, 0.548, 0.0421], ["O", 0.7055, 0.7952, 0.6944], ["O", 0.9392, 0.7985, 0.0328], ["O", 0.7943, 0.235, 0.0618], ["O", 0.5122, 0.1798, 0.3885], ["Hf", 0.2719, 0.5091, 0.7713], ["O", 0.6073, 0.3508, 0.9851], ["Hf", 0.0376, 0.6739, 0.9353], ["Hf", 0.7674, 0.6473, 0.7753], ["O", 0.4526, 0.5099, 0.1992], ["O", 0.7918, 0.4052, 0.4011], ["O", 0.9356, 0.036, 0.1718], ["Mg", 0.133, 0.3256, 0.342], ["O", 0.271, 0.898, 0.7433], ["Mg", 0.4879, 0.5908, 0.613], ["O", 0.4176, 0.2371, 0.093], ["Hf", 0.3298, 0.0689, 0.0761], ["N", 0.1477, 0.1139, 0.0638], ["O", 0.0956, 0.7157, 0.5399], ["Hf", 0.8381, 0.9245, 0.8371], ["N", 0.3318, 0.0415, 0.2794], ["O", 0.687, 0.1063, 0.2437], ["O", 0.1229, 0.468, 0.669], ["O", 0.2147, 0.6351, 0.0023], ["Hf", 0.0692, 0.937, 0.0732], ["O", 0.4657, 0.8193, 0.2969], ["O", 0.6252, 0.6866, 0.1277], ["N", 0.7536, 0.3312, 0.7822], ["Mg", 0.2964, 0.339, 0.0035], ["Hf", 0.9017, 0.4761, 0.2658], ["O", 0.349, 0.1312, 0.5958], ["O", 0.0942, 0.8371, 0.2284], ["O", 0.4149, 0.462, 0.9137], ["Hf", 0.9797, 0.1983, 0.0903], ["O", 0.7462, 0.8702, 0.1849], ["O", 0.0705, 0.5142, 0.3317], ["Hf", 0.7018, 0.145, 0.7414], ["O", 0.9206, 0.5351, 0.8656], ["N", 0.2706, 0.6654, 0.2852], ["Hf", 0.5218, 0.0021, 0.2904], ["O", 0.9302, 0.3099, 0.6089], ["O", 0.0746, 0.1888, 0.7452], ["O", 0.5742, 0.6869, 0.4825], ["O", 0.2263, 0.8844, 0.4386], ["O", 0.4746, 0.4369, 0.4207], ["O", 0.3012, 0.278, 0.4102], ["Hf", 0.0304, 0.7445, 0.3758], ["O", 0.8592, 0.5715, 0.6282], ["O", 0.3055, 0.0876, 0.8735], ["O", 0.3459, 0.6384, 0.5134], ["O", 0.6395, 0.2806, 0.5564], ["O", 0.6349, 0.5181, 0.6793], ["Hf", 0.4447, 0.6297, 0.356], ["Hf", 0.2386, 0.0756, 0.456], ["Hf", 0.0263, 0.3555, 0.7787], ["Hf", 0.6061, 0.8536, 0.5558], ["N", 0.8489, 0.0412, 0.6906], ["O", 0.9697, 0.3207, 0.9523], ["Hf", 0.2639, 0.778, 0.5939], ["Mg", 0.0227, 0.6268, 0.667], ["O", 0.8358, 0.1368, 0.4283], ["Hf", 0.56, 0.3902, 0.804], ["O", 0.1854, 0.39, 0.8789], ["Hf", 0.5764, 0.8458, 0.0188], ["O", 0.3824, 0.6684, 0.7483], ["O", 0.2464, 0.3839, 0.1822], ["O", 0.8761, 0.664, 0.3009], ["Hf", 0.6193, 0.1844, 0.0819], ["O", 0.0081, 0.5836, 0.107], ["O", 0.4094, 0.4208, 0.67], ["Hf", 0.2836, 0.8488, 0.2616], ["N", 0.5234, 0.0113, 0.101], ["O", 0.6704, 0.5473, 0.904], ["O", 0.4282, 0.8819, 0.5855], ["O", 0.6049, 0.3147, 0.2224], ["O", 0.7017, 0.0524, 0.8987], ["O", 0.132, 0.8544, 0.9141], ["Hf", 0.4205, 0.3344, 0.2669], ["O", 0.976, 0.0176, 0.9145], ["O", 0.118, 0.0144, 0.6124], ["O", 0.6592, 0.9454, 0.4107], ["Hf", 0.7977, 0.3981, 0.9608], ["Hf", 0.8082, 0.71, 0.1321], ["Hf", 0.8231, 0.9824, 0.3112], ["O", 0.5929, 0.0217, 0.6557], ["O", 0.163, 0.6682, 0.7808], ["O", 0.7276, 0.7896, 0.9318], ["O", 0.0893, 0.1678, 0.4271], ["O", 0.4685, 0.8941, 0.8727], ["O", 0.2821, 0.8867, 0.0761], ["Hf", 0.4275, 0.0186, 0.7356]]}, "structure_after_r2scan": {"lattice_angstrom": [[11.164, 0.034, 0.081], [0.034, 10.838, -0.039], [0.081, -0.039, 10.893]], "sites_fractional": [["O", 0.5162, 0.2032, 0.7846], ["Hf", 0.7749, 0.4081, 0.6012], ["Hf", 0.4361, 0.2886, 0.5371], ["Hf", 0.315, 0.7805, 0.8946], ["O", 0.4555, 0.7138, 0.9982], ["O", 0.9271, 0.8835, 0.4181], ["O", 0.7948, 0.5029, 0.1193], ["Hf", 0.6863, 0.2414, 0.3809], ["Hf", 0.9685, 0.1255, 0.5799], ["Hf", 0.1769, 0.561, 0.1664], ["O", 0.9863, 0.3179, 0.2223], ["O", 0.9283, 0.759, 0.7815], ["Hf", 0.1436, 0.0303, 0.804], ["Hf", 0.5399, 0.5536, 0.0388], ["O", 0.6921, 0.7851, 0.6905], ["O", 0.939, 0.8119, 0.0212], ["O", 0.7931, 0.23, 0.0586], ["O", 0.5089, 0.1755, 0.3928], ["Hf", 0.2733, 0.5132, 0.7749], ["O", 0.6081, 0.3532, 0.9905], ["Hf", 0.0411, 0.6795, 0.9248], ["Hf", 0.7664, 0.6482, 0.7721], ["O", 0.4593, 0.5101, 0.1976], ["O", 0.7887, 0.4008, 0.4025], ["O", 0.9392, 0.0366, 0.1783], ["Mg", 0.1317, 0.3222, 0.3331], ["O", 0.2748, 0.902, 0.7449], ["Mg", 0.488, 0.5909, 0.6176], ["O", 0.4185, 0.2388, 0.0924], ["Hf", 0.3302, 0.0704, 0.0796], ["N", 0.1513, 0.1172, 0.0807], ["O", 0.0947, 0.7138, 0.5326], ["Hf", 0.8558, 0.9217, 0.8574], ["N", 0.3327, 0.0407, 0.2803], ["O", 0.687, 0.1052, 0.2468], ["O", 0.1315, 0.4677, 0.6669], ["O", 0.2185, 0.6323, 0.9873], ["Hf", 0.0754, 0.9397, 0.0793], ["O", 0.4613, 0.8172, 0.301], ["O", 0.6317, 0.6897, 0.1206], ["N", 0.7455, 0.3211, 0.7826], ["Mg", 0.3007, 0.3387, 0.9993], ["Hf", 0.8949, 0.4751, 0.2687], ["O", 0.3441, 0.1358, 0.5985], ["O", 0.0959, 0.831, 0.2297], ["O", 0.4171, 0.463, 0.915], ["Hf", 0.9797, 0.1956, 0.0851], ["O", 0.7531, 0.8725, 0.1788], ["O", 0.0632, 0.524, 0.3238], ["Hf", 0.7021, 0.129, 0.7536], ["O", 0.9274, 0.5338, 0.8566], ["N", 0.2732, 0.6599, 0.2801], ["Hf", 0.5196, 0.9995, 0.2933], ["O", 0.9297, 0.3102, 0.6147], ["O", 0.0789, 0.1901, 0.7398], ["O", 0.5698, 0.6808, 0.4813], ["O", 0.2276, 0.8861, 0.44], ["O", 0.4645, 0.4373, 0.4201], ["O", 0.2968, 0.2771, 0.4052], ["Hf", 0.0231, 0.7395, 0.3728], ["O", 0.8588, 0.5674, 0.6237], ["O", 0.3007, 0.094, 0.8755], ["O", 0.3439, 0.6384, 0.5187], ["O", 0.6271, 0.2888, 0.558], ["O", 0.6354, 0.5169, 0.6816], ["Hf", 0.4415, 0.6274, 0.3572], ["Hf", 0.237, 0.0783, 0.4569], ["Hf", 0.0334, 0.3594, 0.7771], ["Hf", 0.6002, 0.8496, 0.5533], ["N", 0.8558, 0.0386, 0.7062], ["O", 0.9671, 0.3183, 0.9473], ["Hf", 0.257, 0.7788, 0.5955], ["Mg", 0.022, 0.6224, 0.6597], ["O", 0.8291, 0.1354, 0.4384], ["Hf", 0.5604, 0.3832, 0.8055], ["O", 0.1868, 0.39, 0.8802], ["Hf", 0.5848, 0.8546, 0.0102], ["O", 0.3851, 0.6698, 0.7555], ["O", 0.2466, 0.3892, 0.1785], ["O", 0.8706, 0.6644, 0.2956], ["Hf", 0.6201, 0.1865, 0.0872], ["O", 0.0093, 0.5997, 0.095], ["O", 0.4106, 0.4193, 0.6746], ["Hf", 0.2833, 0.8466, 0.264], ["N", 0.523, 0.0119, 0.1052], ["O", 0.6751, 0.5447, 0.9042], ["O", 0.4265, 0.8829, 0.5845], ["O", 0.6011, 0.3136, 0.2284], ["O", 0.7011, 0.029, 0.9096], ["O", 0.1326, 0.8586, 0.9128], ["Hf", 0.4169, 0.3366, 0.2628], ["O", 0.9846, 0.0344, 0.9276], ["O", 0.1166, 0.009, 0.6136], ["O", 0.6582, 0.9386, 0.4077], ["Hf", 0.7971, 0.3942, 0.9576], ["Hf", 0.8115, 0.7105, 0.1218], ["Hf", 0.8211, 0.9822, 0.3124], ["O", 0.5938, 0.0214, 0.6536], ["O", 0.1645, 0.6756, 0.7659], ["O", 0.7376, 0.781, 0.9292], ["O", 0.0872, 0.1675, 0.4289], ["O", 0.4689, 0.9033, 0.873], ["O", 0.2777, 0.8879, 0.0771], ["Hf", 0.4275, 0.024, 0.7337]]}, "run_times": ["r²SCAN and HSE06 on the channel's crystal in our DFT code (8 atoms): 8 s on 16 vCPUs (Intel Xeon).", "melt, quench and vibrations of the glass with PET-MAD, 6 runs (104 atoms): 2,683 to 4,597 s each on 4 vCPUs (AMD EPYC).", "r²SCAN relaxation of the glass in our DFT code, 6 runs (104 atoms): 285 to 1,896 s each on 16 vCPUs (Intel Xeon).", "levels of the glass in our DFT code, once with HSE06 and twice with dielectric-dependent PBE0, 6 runs (104 atoms): 720 to 945 s each on 16 vCPUs (Intel Xeon).", "melt and quench of the insulator on the channel with PET-MAD, 10 runs (275 atoms): 876 to 2,430 s each on 16 vCPUs (AMD EPYC, Intel Xeon).", "r²SCAN relaxation of the stack in our DFT code, 10 runs (371 atoms): 260 to 556 s each on 16 vCPUs (Intel Xeon)."]}